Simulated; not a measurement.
{"formula": "YInTeS", "space_group": "R3m", "property": "refractive index and optical absorption", "method": {"name": "r²SCAN+rVV10 by independent particles, moved to HSE06's gap, without excitons, local fields, phonons or spin–orbit coupling", "program": "dft", "known_error": "In our tests on 54 crystals with direct gaps over 1.2 eV, it missed the refractive index measured below the gap by 3% on average, while Abbe numbers were about a quarter too high, and absorption near the edge was often only half the measured."}, "notes": ["Local fields would lower the index and the absorption most for light polarised perpendicular to its layers. In our tests on four layered semiconductors, that index less the one within the layers was 0.2 to 0.6 too high, so a large birefringence may be half the real one, and a small one many times too small or of the wrong sign. If p, d or f levels of Te form a band edge, spin–orbit coupling mixes them, which can brighten a weak or forbidden transition, though not one that parity forbids.", "The onsets share the error of HSE06's gap. In our tests on 150 semiconductors to which it gave 1 to 4 eV, HSE06 missed the measured gap by 0.3 eV on average, and was up to about 1 eV too narrow in ionic ones.", "Coordinates of k are in the reciprocal axes of the conventional cell.", "The remaining notes are on the crystal's structure and ground state.", "Without spin–orbit coupling, a narrow gap in r²SCAN+rVV10 of a compound of Sb, Te, Hg or Tl can be too wide as well as too narrow."], "caution": "Some of these results are doubtful; see the notes after them.", "structure": {"cell": {"a": 4.193, "c": 23.434}, "sites": [["Y", "3a", 0, 0, 0], ["In", "3a", 0, 0, 0.1602], ["Te", "3a", 0, 0, 0.5811], ["S", "3a", 0, 0, 0.3842]], "relaxed_in": "r²SCAN+rVV10", "starting_structure": "a calculated one from the Alexandria database"}, "values": {"refractive_index_at_long_wavelengths": 3.0, "electronic_permittivity": 8.98, "refractive_index_at_589_nm": 3.52, "refractive_index_at_589_nm_by_polarisation": {"across c": 3.35, "along c": 3.84}, "birefringence_at_long_wavelengths": 0.237, "birefringence_at_589_nm": 0.485, "abbe_number": null, "onset_of_direct_absorption_at_1_per_μm_eV": 2.54, "onset_above_band_gap_eV": 1.23, "onset_of_direct_absorption_at_10_per_μm_eV": 2.63, "direct_absorption_at_589_nm_per_μm": 0, "efficiency_of_an_ideal_solar_cell_0.5_μm_thick_by_direct_absorption_percent": 5.9}, "ground_state": {"method": "r²SCAN+rVV10", "program": "dft", "energy_above_hull_meV_per_atom": 113, "magnetic_order": "none"}, "notes_on_the_results": {"notes": ["Every transition is moved up by 0.44 eV, which makes the least direct gap 2.35 eV, as in HSE06. The band gap in HSE06 is 1.32 eV, and without phonons nothing is absorbed between the two.", "The transition across r²SCAN+rVV10's least direct gap, at the zone-boundary point k = (0, 0, 1.5), is weak: its Kane energy 2|p|²/m is 0.43 eV, as a mean over polarisations (0.65 across c and 0.00 along c). That is summed over the 2 transitions within about 0.03 eV of the lowest. The first transition at that point whose mean Kane energy is 1 eV or more lies 0.29 eV higher.", "The polarisations' onsets lie close together: their spread, from where one reaches 1 per μm to where all do, is 0.04 eV.", "Up to 9 eV, the mean ε₂, smoothed by 0.1 eV, has peaks of 16 at 3.7 eV and 14 at 4.4 eV.", "The mean index rises by 0.9005 from 656 to 486 nm, for an Abbe number of 2.8, which doesn't count, since the crystal absorbs at or near those wavelengths.", "Sunlight (AM1.5G) offers 35.5 mA/cm² above the band gap of 1.32 eV, of which a film 500 nm thick on a mirror, with no reflection at its front, absorbs 6.6 by direct transitions. With only the radiative loss of a perfect absorber with that gap, a film's efficiency would be 5.9%. With so indirect a gap a real film also absorbs with a phonon's help, as silicon does, and could be far more efficient.", "Spin–orbit coupling, which is left out, narrows the least direct gap by 0.07 eV, and may move the onsets by as much."]}, "run_times": {"this_property": ["HSE06 single point with band energies, 2 runs (4 atoms, 196 k-points): 16 s (bands at 1 k-point) and 20 s (bands at 4 k-points) on 16 vCPUs (AMD EPYC).", "r²SCAN+rVV10 single point with independent-particle optics (4 atoms, 196 k-points, 50 bands, k·p interpolation between the k-points): 26 s on 4 vCPUs (AMD EPYC).", "r²SCAN+rVV10 single point with independent-particle optics (4 atoms, 196 k-points, 1 k-point for the optics, 14 empty bands): 15 s on 4 vCPUs (AMD EPYC).", "Together these used 12 vCPU-minutes."]}}